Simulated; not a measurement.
{"series": "Core levels after adsorption of Ta(NtBu)(NEt2)3 on the close-packed faces of bare metals", "what_changes": "the metal", "about": "These values are gathered from the members' own records, and the series may have further members that aren't given here. A pair of members is compared in the methods that have both. The methods disagree on it if two put it in opposite orders, each by more than any stated margin, and it's otherwise too close to tell if one is within that margin. Signs are counted likewise. A percentage is null where the mean size is within the margin. Agreement between methods doesn't show that they're right.", "quantities": [{"quantity": "Ta 4f7/2 binding energy from the Fermi level, in eV", "methods_and_checks": ["Plane-wave PAW DFT in VASP 6.6.1, as the difference of total energies with and without a core hole, corrected on a surface for the hole's periodic images. Each functional takes the same structure, which r²SCAN+rVV10 in our DFT code relaxed, mostly from a learned potential's proposal. Each element's binding energies are tied to one measured line, so the functionals' agreement on their size shows little, and it's their changes between members that test them. The runs have a frozen core, and on our test molecules r²SCAN's 2p shifts of Al, Si, P and S were on average 6 to 7% larger than all-electron PySCF's, by up to 0.6 eV, and some metals' were off by as large a share or more. A small shift whose initial- and final-state parts nearly cancel can be off by a larger one. A member with unlike atoms of an element gives the sort that its note names. Unless the quantity names an element, that atom can be of another element from one member to the next, as the one that binds comes first. Outside metals each face has its own zero, its vacuum level, so a change of binding energy between faces includes that of their potentials, and spectra wouldn't show it as it stands. Members can differ in their site and coverage, and their own records have the known errors."], "members": [{"member": "bare Mo(110)", "note": "4f7/2 of Ta in Ta(NtBu)(NEt2)3, bonded to 4 N, and to Mo of the surface; its sort is unchecked against measurements", "r²SCAN": 23.39, "RPBE": 23.24, "PBEsol": 23.17}, {"member": "bare Ru(0001)", "note": "4f7/2 of Ta in Ta(NtBu)(NEt2)3, bonded to 4 N, and to Ru of the surface; its sort is unchecked against measurements", "r²SCAN": 23.52, "RPBE": 23.32, "PBEsol": 23.23}, {"member": "bare Ir(111)", "note": "4f7/2 of Ta in Ta(NtBu)(NEt2)3, bonded to 4 N, and to Ir of the surface; its sort is unchecked against measurements", "r²SCAN": 23.91, "RPBE": 23.68, "PBEsol": 23.59}], "agreement": {"margin": 0.1, "all methods": {"on_each_member's_sign": {"agree": 3, "disagree": 0}, "on_each_pair's_order": {"agree": 2, "disagree": 0, "too_close_to_tell": 1}}, "RPBE against r²SCAN": {"on_each_member's_sign": {"agree": 3, "disagree": 0}, "on_each_pair's_order": {"agree": 2, "disagree": 0, "too_close_to_tell": 1}, "mean_difference": -0.193, "mean_absolute_difference_as_percent_of_the_mean_size": 0.8, "mean_absolute_difference_in_changes_between_members_as_percent_of_their_mean_size": 15.4}, "PBEsol against r²SCAN": {"on_each_member's_sign": {"agree": 3, "disagree": 0}, "on_each_pair's_order": {"agree": 2, "disagree": 0, "too_close_to_tell": 1}, "mean_difference": -0.277, "mean_absolute_difference_as_percent_of_the_mean_size": 1.2, "mean_absolute_difference_in_changes_between_members_as_percent_of_their_mean_size": 19.2}}}, {"quantity": "shift from free Ta(NtBu)(NEt2)3's Ta bonded to 4 N, in eV", "methods_and_checks": ["Plane-wave PAW DFT in VASP 6.6.1, as the difference of total energies with and without a core hole, corrected on a surface for the hole's periodic images. Each functional takes the same structure, which r²SCAN+rVV10 in our DFT code relaxed, mostly from a learned potential's proposal. Each element's binding energies are tied to one measured line, so the functionals' agreement on their size shows little, and it's their changes between members that test them. The runs have a frozen core, and on our test molecules r²SCAN's 2p shifts of Al, Si, P and S were on average 6 to 7% larger than all-electron PySCF's, by up to 0.6 eV, and some metals' were off by as large a share or more. A small shift whose initial- and final-state parts nearly cancel can be off by a larger one. A member with unlike atoms of an element gives the sort that its note names. Unless the quantity names an element, that atom can be of another element from one member to the next, as the one that binds comes first. Outside metals each face has its own zero, its vacuum level, so a change of binding energy between faces includes that of their potentials, and spectra wouldn't show it as it stands. Members can differ in their site and coverage, and their own records have the known errors."], "members": [{"member": "bare Mo(110)", "note": "4f7/2 of Ta in Ta(NtBu)(NEt2)3, bonded to 4 N, and to Mo of the surface; counted from free Ta(NtBu)(NEt2)3's Ta bonded to 4 N; its sort is unchecked against measurements", "r²SCAN": -0.81, "RPBE": -0.79, "PBEsol": -0.54}, {"member": "bare Ru(0001)", "note": "4f7/2 of Ta in Ta(NtBu)(NEt2)3, bonded to 4 N, and to Ru of the surface; counted from free Ta(NtBu)(NEt2)3's Ta bonded to 4 N; its sort is unchecked against measurements", "r²SCAN": -0.26, "RPBE": -0.29, "PBEsol": -0.04}, {"member": "bare Ir(111)", "note": "4f7/2 of Ta in Ta(NtBu)(NEt2)3, bonded to 4 N, and to Ir of the surface; counted from free Ta(NtBu)(NEt2)3's Ta bonded to 4 N; its sort is unchecked against measurements", "r²SCAN": 0.64, "RPBE": 0.56, "PBEsol": 0.78}], "agreement": {"margin": 0.1, "all methods": {"on_each_member's_sign": {"agree": 2, "disagree": 0, "too_close_to_tell": 1}, "on_each_pair's_order": {"agree": 3, "disagree": 0}}, "RPBE against r²SCAN": {"on_each_member's_sign": {"agree": 3, "disagree": 0}, "on_each_pair's_order": {"agree": 3, "disagree": 0}, "mean_difference": -0.03, "mean_absolute_difference_as_percent_of_the_mean_size": 7.6, "mean_absolute_difference_in_changes_between_members_as_percent_of_their_mean_size": 6.9}, "PBEsol against r²SCAN": {"on_each_member's_sign": {"agree": 2, "disagree": 0, "too_close_to_tell": 1}, "on_each_pair's_order": {"agree": 3, "disagree": 0}, "mean_difference": 0.21, "mean_absolute_difference_as_percent_of_the_mean_size": 36.8, "mean_absolute_difference_in_changes_between_members_as_percent_of_their_mean_size": 9.0}}}, {"quantity": "N 1s binding energy from the Fermi level, in eV", "methods_and_checks": ["Plane-wave PAW DFT in VASP 6.6.1, as the difference of total energies with and without a core hole, corrected on a surface for the hole's periodic images. Each functional takes the same structure, which r²SCAN+rVV10 in our DFT code relaxed, mostly from a learned potential's proposal. Each element's binding energies are tied to one measured line, so the functionals' agreement on their size shows little, and it's their changes between members that test them. The runs have a frozen core, and on our test molecules r²SCAN's 2p shifts of Al, Si, P and S were on average 6 to 7% larger than all-electron PySCF's, by up to 0.6 eV, and some metals' were off by as large a share or more. A small shift whose initial- and final-state parts nearly cancel can be off by a larger one. A member with unlike atoms of an element gives the sort that its note names. Unless the quantity names an element, that atom can be of another element from one member to the next, as the one that binds comes first. Outside metals each face has its own zero, its vacuum level, so a change of binding energy between faces includes that of their potentials, and spectra wouldn't show it as it stands. Members can differ in their site and coverage, and their own records have the known errors."], "members": [{"member": "bare Mo(110)", "note": "1s of N in Ta(NtBu)(NEt2)3, bonded to C and Ta, and to Mo of the surface; its sort is unchecked against measurements", "r²SCAN": 396.87, "RPBE": 396.95, "PBEsol": 397.15}, {"member": "bare Ru(0001)", "note": "1s of N in Ta(NtBu)(NEt2)3, bonded to C and Ta, and to Ru of the surface; its sort is unchecked against measurements", "r²SCAN": 396.68, "RPBE": 396.78, "PBEsol": 396.98}, {"member": "bare Ir(111)", "note": "1s of N in Ta(NtBu)(NEt2)3, bonded to 2 C and Ta, and to Ir of the surface; its sort is unchecked against measurements", "r²SCAN": 397.99, "RPBE": 398.06, "PBEsol": 398.22}]}, {"quantity": "shift from free Ta(NtBu)(NEt2)3's N bonded to C and Ta, in eV", "methods_and_checks": ["Plane-wave PAW DFT in VASP 6.6.1, as the difference of total energies with and without a core hole, corrected on a surface for the hole's periodic images. Each functional takes the same structure, which r²SCAN+rVV10 in our DFT code relaxed, mostly from a learned potential's proposal. Each element's binding energies are tied to one measured line, so the functionals' agreement on their size shows little, and it's their changes between members that test them. The runs have a frozen core, and on our test molecules r²SCAN's 2p shifts of Al, Si, P and S were on average 6 to 7% larger than all-electron PySCF's, by up to 0.6 eV, and some metals' were off by as large a share or more. A small shift whose initial- and final-state parts nearly cancel can be off by a larger one. A member with unlike atoms of an element gives the sort that its note names. Unless the quantity names an element, that atom can be of another element from one member to the next, as the one that binds comes first. Outside metals each face has its own zero, its vacuum level, so a change of binding energy between faces includes that of their potentials, and spectra wouldn't show it as it stands. Members can differ in their site and coverage, and their own records have the known errors."], "members": [{"member": "bare Mo(110)", "note": "1s of N in Ta(NtBu)(NEt2)3, bonded to C and Ta, and to Mo of the surface; counted from free Ta(NtBu)(NEt2)3's N bonded to C and Ta; its sort is unchecked against measurements", "r²SCAN": -0.06, "RPBE": -0.08, "PBEsol": 0.1}, {"member": "bare Ru(0001)", "note": "1s of N in Ta(NtBu)(NEt2)3, bonded to C and Ta, and to Ru of the surface; counted from free Ta(NtBu)(NEt2)3's N bonded to C and Ta; its sort is unchecked against measurements", "r²SCAN": 0.17, "RPBE": 0.17, "PBEsol": 0.37}, {"member": "bare Ir(111)", "note": "1s of N in Ta(NtBu)(NEt2)3, bonded to C and Ta, and to Ir of the surface; counted from free Ta(NtBu)(NEt2)3's N bonded to C and Ta; its sort is unchecked against measurements", "r²SCAN": 0.83, "RPBE": 0.79, "PBEsol": 0.99}], "agreement": {"margin": 0.1, "all methods": {"on_each_member's_sign": {"agree": 2, "disagree": 0, "too_close_to_tell": 1}, "on_each_pair's_order": {"agree": 3, "disagree": 0}}, "RPBE against r²SCAN": {"on_each_member's_sign": {"agree": 2, "disagree": 0, "too_close_to_tell": 1}, "on_each_pair's_order": {"agree": 3, "disagree": 0}, "mean_difference": -0.02, "mean_absolute_difference_as_percent_of_the_mean_size": 5.7, "mean_absolute_difference_in_changes_between_members_as_percent_of_their_mean_size": 4.5}, "PBEsol against r²SCAN": {"on_each_member's_sign": {"agree": 2, "disagree": 0, "too_close_to_tell": 1}, "on_each_pair's_order": {"agree": 3, "disagree": 0}, "mean_difference": 0.173, "mean_absolute_difference_as_percent_of_the_mean_size": 49.1, "mean_absolute_difference_in_changes_between_members_as_percent_of_their_mean_size": 4.5}}}, {"quantity": "C 1s binding energy from the Fermi level, in eV", "methods_and_checks": ["Plane-wave PAW DFT in VASP 6.6.1, as the difference of total energies with and without a core hole, corrected on a surface for the hole's periodic images. Each functional takes the same structure, which r²SCAN+rVV10 in our DFT code relaxed, mostly from a learned potential's proposal. Each element's binding energies are tied to one measured line, so the functionals' agreement on their size shows little, and it's their changes between members that test them. The runs have a frozen core, and on our test molecules r²SCAN's 2p shifts of Al, Si, P and S were on average 6 to 7% larger than all-electron PySCF's, by up to 0.6 eV, and some metals' were off by as large a share or more. A small shift whose initial- and final-state parts nearly cancel can be off by a larger one. A member with unlike atoms of an element gives the sort that its note names. Unless the quantity names an element, that atom can be of another element from one member to the next, as the one that binds comes first. Outside metals each face has its own zero, its vacuum level, so a change of binding energy between faces includes that of their potentials, and spectra wouldn't show it as it stands. Members can differ in their site and coverage, and their own records have the known errors."], "members": [{"member": "bare Mo(110)", "note": "1s of C in Ta(NtBu)(NEt2)3, bonded to 3 H and C, and to Mo of the surface; its sort is unchecked against measurements", "r²SCAN": 284.58, "RPBE": 284.58, "PBEsol": 284.57}, {"member": "bare Ru(0001)", "note": "1s of C in Ta(NtBu)(NEt2)3, bonded to 2 H, N and C; its sort is unchecked against measurements", "r²SCAN": 285.52, "RPBE": 285.48, "PBEsol": 285.48}, {"member": "bare Ir(111)", "note": "1s of C in Ta(NtBu)(NEt2)3, bonded to 2 H, N and C; its sort is unchecked against measurements", "r²SCAN": 284.86, "RPBE": 284.86, "PBEsol": 284.87}]}, {"quantity": "shift from free Ta(NtBu)(NEt2)3's C bonded to 3 H and C, in eV", "methods_and_checks": ["Plane-wave PAW DFT in VASP 6.6.1, as the difference of total energies with and without a core hole, corrected on a surface for the hole's periodic images. Each functional takes the same structure, which r²SCAN+rVV10 in our DFT code relaxed, mostly from a learned potential's proposal. Each element's binding energies are tied to one measured line, so the functionals' agreement on their size shows little, and it's their changes between members that test them. The runs have a frozen core, and on our test molecules r²SCAN's 2p shifts of Al, Si, P and S were on average 6 to 7% larger than all-electron PySCF's, by up to 0.6 eV, and some metals' were off by as large a share or more. A small shift whose initial- and final-state parts nearly cancel can be off by a larger one. A member with unlike atoms of an element gives the sort that its note names. Unless the quantity names an element, that atom can be of another element from one member to the next, as the one that binds comes first. Outside metals each face has its own zero, its vacuum level, so a change of binding energy between faces includes that of their potentials, and spectra wouldn't show it as it stands. Members can differ in their site and coverage, and their own records have the known errors."], "members": [{"member": "bare Mo(110)", "note": "1s of C in Ta(NtBu)(NEt2)3, bonded to 3 H and C, and to Mo of the surface; counted from free Ta(NtBu)(NEt2)3's C bonded to 3 H and C (the mean of 6 such atoms, at 290.05 eV in r²SCAN, which lie from 289.90 to 290.23); its sort is unchecked against measurements", "r²SCAN": -0.83, "RPBE": -0.97, "PBEsol": -0.75}, {"member": "bare Ru(0001)", "note": "1s of C in Ta(NtBu)(NEt2)3, bonded to 3 H and C; counted from free Ta(NtBu)(NEt2)3's C bonded to 3 H and C (the one at 289.69 eV in r²SCAN, 1.53 Å from its heavy neighbour); its own record has a doubt; its sort is unchecked against measurements. Of its like atoms that share a line, only the one with the hole gives the shift. They differ in the gas, so a step to another member can include a change of atom.", "r²SCAN": 0.51, "RPBE": 0.37, "PBEsol": 0.53}, {"member": "bare Ir(111)", "note": "1s of C in Ta(NtBu)(NEt2)3, bonded to 3 H and C; counted from free Ta(NtBu)(NEt2)3's C bonded to 3 H and C (the mean of 6 such atoms, at 290.05 eV in r²SCAN, which lie from 289.90 to 290.23); its own record has a doubt; its sort is unchecked against measurements. Of its like atoms that share a line, only the one with the hole gives the shift. They differ in the gas, so a step to another member can include a change of atom.", "r²SCAN": 0.27, "RPBE": 0.14, "PBEsol": 0.33}], "agreement": {"margin": 0.1, "all methods": {"on_each_member's_sign": {"agree": 3, "disagree": 0}, "on_each_pair's_order": {"agree": 3, "disagree": 0}}, "RPBE against r²SCAN": {"on_each_member's_sign": {"agree": 3, "disagree": 0}, "on_each_pair's_order": {"agree": 3, "disagree": 0}, "mean_difference": -0.137, "mean_absolute_difference_as_percent_of_the_mean_size": 25.5, "mean_absolute_difference_in_changes_between_members_as_percent_of_their_mean_size": 0.7}, "PBEsol against r²SCAN": {"on_each_member's_sign": {"agree": 3, "disagree": 0}, "on_each_pair's_order": {"agree": 3, "disagree": 0}, "mean_difference": 0.0533, "mean_absolute_difference_as_percent_of_the_mean_size": 9.9, "mean_absolute_difference_in_changes_between_members_as_percent_of_their_mean_size": 4.5}}}, {"quantity": "shift from free Ta(NtBu)(NEt2)3's N bonded to 2 C and Ta, in eV", "methods_and_checks": ["Plane-wave PAW DFT in VASP 6.6.1, as the difference of total energies with and without a core hole, corrected on a surface for the hole's periodic images. Each functional takes the same structure, which r²SCAN+rVV10 in our DFT code relaxed, mostly from a learned potential's proposal. Each element's binding energies are tied to one measured line, so the functionals' agreement on their size shows little, and it's their changes between members that test them. The runs have a frozen core, and on our test molecules r²SCAN's 2p shifts of Al, Si, P and S were on average 6 to 7% larger than all-electron PySCF's, by up to 0.6 eV, and some metals' were off by as large a share or more. A small shift whose initial- and final-state parts nearly cancel can be off by a larger one. A member with unlike atoms of an element gives the sort that its note names. Unless the quantity names an element, that atom can be of another element from one member to the next, as the one that binds comes first. Outside metals each face has its own zero, its vacuum level, so a change of binding energy between faces includes that of their potentials, and spectra wouldn't show it as it stands. Members can differ in their site and coverage, and their own records have the known errors."], "members": [{"member": "bare Mo(110)", "note": "1s of N in Ta(NtBu)(NEt2)3, bonded to 2 C and Ta, and to Mo of the surface; counted from free Ta(NtBu)(NEt2)3's N bonded to 2 C and Ta; its sort is unchecked against measurements", "r²SCAN": 0.02, "RPBE": -0.05, "PBEsol": 0.16}, {"member": "bare Ru(0001)", "note": "1s of N in Ta(NtBu)(NEt2)3, bonded to 2 C and Ta, and to Ru of the surface; counted from free Ta(NtBu)(NEt2)3's N bonded to 2 C and Ta; its sort is unchecked against measurements", "r²SCAN": 0.27, "RPBE": 0.21, "PBEsol": 0.42}, {"member": "bare Ir(111)", "note": "1s of N in Ta(NtBu)(NEt2)3, bonded to 2 C and Ta, and to Ir of the surface; counted from free Ta(NtBu)(NEt2)3's N bonded to 2 C and Ta; its sort is unchecked against measurements", "r²SCAN": 0.73, "RPBE": 0.67, "PBEsol": 0.87}], "agreement": {"margin": 0.1, "all methods": {"on_each_member's_sign": {"agree": 2, "disagree": 0, "too_close_to_tell": 1}, "on_each_pair's_order": {"agree": 3, "disagree": 0}}, "RPBE against r²SCAN": {"on_each_member's_sign": {"agree": 2, "disagree": 0, "too_close_to_tell": 1}, "on_each_pair's_order": {"agree": 3, "disagree": 0}, "mean_difference": -0.0633, "mean_absolute_difference_as_percent_of_the_mean_size": 18.6, "mean_absolute_difference_in_changes_between_members_as_percent_of_their_mean_size": 1.4}, "PBEsol against r²SCAN": {"on_each_member's_sign": {"agree": 2, "disagree": 0, "too_close_to_tell": 1}, "on_each_pair's_order": {"agree": 3, "disagree": 0}, "mean_difference": 0.143, "mean_absolute_difference_as_percent_of_the_mean_size": 42.2, "mean_absolute_difference_in_changes_between_members_as_percent_of_their_mean_size": 1.4}}}, {"quantity": "shift from free Ta(NtBu)(NEt2)3's C bonded to 2 H, N and C, in eV", "methods_and_checks": ["Plane-wave PAW DFT in VASP 6.6.1, as the difference of total energies with and without a core hole, corrected on a surface for the hole's periodic images. Each functional takes the same structure, which r²SCAN+rVV10 in our DFT code relaxed, mostly from a learned potential's proposal. Each element's binding energies are tied to one measured line, so the functionals' agreement on their size shows little, and it's their changes between members that test them. The runs have a frozen core, and on our test molecules r²SCAN's 2p shifts of Al, Si, P and S were on average 6 to 7% larger than all-electron PySCF's, by up to 0.6 eV, and some metals' were off by as large a share or more. A small shift whose initial- and final-state parts nearly cancel can be off by a larger one. A member with unlike atoms of an element gives the sort that its note names. Unless the quantity names an element, that atom can be of another element from one member to the next, as the one that binds comes first. Outside metals each face has its own zero, its vacuum level, so a change of binding energy between faces includes that of their potentials, and spectra wouldn't show it as it stands. Members can differ in their site and coverage, and their own records have the known errors."], "members": [{"member": "bare Mo(110)", "note": "1s of C in Ta(NtBu)(NEt2)3, bonded to 2 H, N and C; counted from free Ta(NtBu)(NEt2)3's C bonded to 2 H, N and C (the mean of 6 such atoms, at 290.82 eV in r²SCAN, which lie from 290.63 to 291.03); its sort is unchecked against measurements", "r²SCAN": -0.72, "RPBE": -0.86, "PBEsol": -0.67}, {"member": "bare Ru(0001)", "note": "1s of C in Ta(NtBu)(NEt2)3, bonded to 2 H, N and C; counted from free Ta(NtBu)(NEt2)3's C bonded to 2 H, N and C (the mean of 6 such atoms, at 290.82 eV in r²SCAN, which lie from 290.63 to 291.03); its sort is unchecked against measurements", "r²SCAN": -0.25, "RPBE": -0.38, "PBEsol": -0.18}, {"member": "bare Ir(111)", "note": "1s of C in Ta(NtBu)(NEt2)3, bonded to 2 H, N and C; counted from free Ta(NtBu)(NEt2)3's C bonded to 2 H, N and C (the mean of 6 such atoms, at 290.82 eV in r²SCAN, which lie from 290.63 to 291.03); its sort is unchecked against measurements", "r²SCAN": -0.4, "RPBE": -0.52, "PBEsol": -0.33}], "agreement": {"margin": 0.1, "all methods": {"on_each_member's_sign": {"agree": 3, "disagree": 0}, "on_each_pair's_order": {"agree": 3, "disagree": 0}}, "RPBE against r²SCAN": {"on_each_member's_sign": {"agree": 3, "disagree": 0}, "on_each_pair's_order": {"agree": 3, "disagree": 0}, "mean_difference": -0.13, "mean_absolute_difference_as_percent_of_the_mean_size": 28.5, "mean_absolute_difference_in_changes_between_members_as_percent_of_their_mean_size": 4.3}, "PBEsol against r²SCAN": {"on_each_member's_sign": {"agree": 3, "disagree": 0}, "on_each_pair's_order": {"agree": 3, "disagree": 0}, "mean_difference": 0.0633, "mean_absolute_difference_as_percent_of_the_mean_size": 13.9, "mean_absolute_difference_in_changes_between_members_as_percent_of_their_mean_size": 4.3}}}, {"quantity": "shift from free Ta(NtBu)(NEt2)3's C bonded to N and 3 C, in eV", "methods_and_checks": ["Plane-wave PAW DFT in VASP 6.6.1, as the difference of total energies with and without a core hole, corrected on a surface for the hole's periodic images. Each functional takes the same structure, which r²SCAN+rVV10 in our DFT code relaxed, mostly from a learned potential's proposal. Each element's binding energies are tied to one measured line, so the functionals' agreement on their size shows little, and it's their changes between members that test them. The runs have a frozen core, and on our test molecules r²SCAN's 2p shifts of Al, Si, P and S were on average 6 to 7% larger than all-electron PySCF's, by up to 0.6 eV, and some metals' were off by as large a share or more. A small shift whose initial- and final-state parts nearly cancel can be off by a larger one. A member with unlike atoms of an element gives the sort that its note names. Unless the quantity names an element, that atom can be of another element from one member to the next, as the one that binds comes first. Outside metals each face has its own zero, its vacuum level, so a change of binding energy between faces includes that of their potentials, and spectra wouldn't show it as it stands. Members can differ in their site and coverage, and their own records have the known errors."], "members": [{"member": "bare Mo(110)", "note": "1s of C in Ta(NtBu)(NEt2)3, bonded to N and 3 C; counted from free Ta(NtBu)(NEt2)3's C bonded to N and 3 C; its sort is unchecked against measurements", "r²SCAN": 0.08, "RPBE": -0.06, "PBEsol": 0.11}, {"member": "bare Ru(0001)", "note": "1s of C in Ta(NtBu)(NEt2)3, bonded to N and 3 C; counted from free Ta(NtBu)(NEt2)3's C bonded to N and 3 C; its sort is unchecked against measurements", "r²SCAN": 0.28, "RPBE": 0.15, "PBEsol": 0.32}, {"member": "bare Ir(111)", "note": "1s of C in Ta(NtBu)(NEt2)3, bonded to N and 3 C; counted from free Ta(NtBu)(NEt2)3's C bonded to N and 3 C; its sort is unchecked against measurements", "r²SCAN": 0.53, "RPBE": 0.41, "PBEsol": 0.58}], "agreement": {"margin": 0.1, "all methods": {"on_each_member's_sign": {"agree": 2, "disagree": 0, "too_close_to_tell": 1}, "on_each_pair's_order": {"agree": 3, "disagree": 0}}, "RPBE against r²SCAN": {"on_each_member's_sign": {"agree": 2, "disagree": 0, "too_close_to_tell": 1}, "on_each_pair's_order": {"agree": 3, "disagree": 0}, "mean_difference": -0.13, "mean_absolute_difference_as_percent_of_the_mean_size": 43.8, "mean_absolute_difference_in_changes_between_members_as_percent_of_their_mean_size": 4.4}, "PBEsol against r²SCAN": {"on_each_member's_sign": {"agree": 2, "disagree": 0, "too_close_to_tell": 1}, "on_each_pair's_order": {"agree": 3, "disagree": 0}, "mean_difference": 0.04, "mean_absolute_difference_as_percent_of_the_mean_size": 13.5, "mean_absolute_difference_in_changes_between_members_as_percent_of_their_mean_size": 4.4}}}, {"quantity": "shift from the substrate's own line, of a surface atom that the species has changed, in eV", "methods_and_checks": ["Plane-wave PAW DFT in VASP 6.6.1, as the difference of total energies with and without a core hole, corrected on a surface for the hole's periodic images. Each functional takes the same structure, which r²SCAN+rVV10 in our DFT code relaxed, mostly from a learned potential's proposal. Each element's binding energies are tied to one measured line, so the functionals' agreement on their size shows little, and it's their changes between members that test them. The runs have a frozen core, and on our test molecules r²SCAN's 2p shifts of Al, Si, P and S were on average 6 to 7% larger than all-electron PySCF's, by up to 0.6 eV, and some metals' were off by as large a share or more. A small shift whose initial- and final-state parts nearly cancel can be off by a larger one. A member with unlike atoms of an element gives the sort that its note names. Unless the quantity names an element, that atom can be of another element from one member to the next, as the one that binds comes first. Outside metals each face has its own zero, its vacuum level, so a change of binding energy between faces includes that of their potentials, and spectra wouldn't show it as it stands. Members can differ in their site and coverage, and their own records have the known errors."], "members": [{"member": "bare Mo(110)", "note": "3d5/2 of surface Mo bonded to 10 Mo, and to N of the species; its sort is unchecked against measurements", "r²SCAN": -0.06, "RPBE": -0.08, "PBEsol": -0.07}, {"member": "bare Ru(0001)", "note": "3d5/2 of surface Ru bonded to 9 Ru, and to N of the species; its sort is unchecked against measurements", "r²SCAN": -0.2, "RPBE": -0.19, "PBEsol": -0.16}, {"member": "bare Ir(111)", "note": "4f7/2 of surface Ir bonded to 9 Ir, and to N of the species; its sort is unchecked against measurements", "r²SCAN": -0.2, "RPBE": -0.2, "PBEsol": -0.19}], "agreement": {"margin": 0.1, "all methods": {"on_each_member's_sign": {"agree": 2, "disagree": 0, "too_close_to_tell": 1}, "on_each_pair's_order": {"agree": 1, "disagree": 0, "too_close_to_tell": 2}}, "RPBE against r²SCAN": {"on_each_member's_sign": {"agree": 2, "disagree": 0, "too_close_to_tell": 1}, "on_each_pair's_order": {"agree": 2, "disagree": 0, "too_close_to_tell": 1}, "mean_difference": -0.00333, "mean_absolute_difference_as_percent_of_the_mean_size": 6.5, "mean_absolute_difference_in_changes_between_members_as_percent_of_their_mean_size": null}, "PBEsol against r²SCAN": {"on_each_member's_sign": {"agree": 2, "disagree": 0, "too_close_to_tell": 1}, "on_each_pair's_order": {"agree": 1, "disagree": 0, "too_close_to_tell": 2}, "mean_difference": 0.0133, "mean_absolute_difference_as_percent_of_the_mean_size": 13.0, "mean_absolute_difference_in_changes_between_members_as_percent_of_their_mean_size": null}}}]}